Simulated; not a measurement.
{"formula": "C10H12O4S", "space_group": "P2_1", "property": "band gap under pressure", "method": {"name": "r²SCAN+rVV10, from cells of slightly less and more volume with the shape and atoms relaxed, at 0 K", "program": "dft", "known_error": "In our tests of r²SCAN on nine mostly stiff crystals without moments, the gap's dE/d ln V was on average 1.0 eV from the measured one and its dE/dP 7 meV per GPa, though a soft crystal's error per GPa can be many times that."}, "notes": ["Its molecules, chains or layers are only weakly bound to one another, so the modulus, and any slope per GPa, is rough.", "The remaining notes are on the crystal's structure and ground state.", "In a crystal of molecules, the gap in r²SCAN+rVV10 was typically 35 to 45% narrower than by G₀W₀ in our tests."], "values": {"gap_slope_with_pressure_meV_per_GPa": -122, "gap_slope_with_log_volume_eV": 1.42, "least_direct_gap_slope_with_log_volume_eV": 1.26, "hydrostatic_bulk_modulus_GPa": 11.7}, "structure": {"cell": {"a": 8.658, "b": 5.634, "c": 11.131, "beta": 111.13}, "sites": [["C", "2a", -0.0004, 0, 0.116], ["C", "2a", 0.0903, 0.2206, 0.3586], ["C", "2a", 0.1011, 0.038, 0.4457], ["C", "2a", 0.1848, 0.0051, 0.153], ["C", "2a", 0.2051, 0.405, 0.3866], ["C", "2a", 0.2305, 0.0413, 0.5642], ["C", "2a", 0.3328, 0.4063, 0.5062], ["C", "2a", 0.3455, 0.2255, 0.5945], ["C", "2a", 0.4164, 0.2343, 0.1588], ["C", "2a", 0.4466, 0.4278, 0.077], ["H", "2a", 0.0092, 0.8976, 0.4212], ["H", "2a", 0.0389, 0.3248, 0.8644], ["H", "2a", 0.0644, 0.5473, 0.985], ["H", "2a", 0.1951, 0.5432, 0.3164], ["H", "2a", 0.2413, 0.8998, 0.6327], ["H", "2a", 0.3927, 0.5953, 0.0914], ["H", "2a", 0.3932, 0.3804, 0.9753], ["H", "2a", 0.4231, 0.5487, 0.5301], ["H", "2a", 0.4463, 0.2292, 0.6869], ["H", "2a", 0.4676, 0.0648, 0.1448], ["H", "2a", 0.4657, 0.2768, 0.2616], ["H", "2a", 0.4202, 0.9517, 0.8971], ["O", "2a", 0.0863, 0.9398, 0.8544], ["O", "2a", 0.2151, 0.6061, 0.7771], ["O", "2a", 0.2376, 0.2084, 0.1219], ["O", "2a", 0.273, 0.8411, 0.2073], ["S", "2a", 0.0712, 0.7099, 0.7932]], "relaxed_in": "r²SCAN+rVV10", "starting_structure": "a measured one from the Crystallography Open Database"}, "ground_state": {"method": "r²SCAN+rVV10", "program": "dft", "energy_above_hull_meV_per_atom": 203, "band_gap_eV": 4.49, "magnetic_order": "none"}, "notes_on_the_results": {"notes": ["With 2% less and more volume (steps of 0.02 in ln V), and the shape and atoms relaxed, the pressure changes by +0.26 and −0.21 GPa, which is a bulk modulus of 11.7 GPa. Each 1% of volume changes a by 0.27%, b by 0.36% and c by 0.42%, and the angles too.", "The r²SCAN+rVV10 gap changes by −29 meV when squeezed and by +28 meV when stretched, so dE/d ln V is 1.42 eV and dE/dP is −121.5 meV per GPa.", "The least direct gap changes by −25 meV when squeezed and by +25 meV when stretched, so its dE/d ln V is 1.26 eV and its dE/dP is −107.1 meV per GPa.", "The remaining notes are on the crystal's structure and ground state.", "Its volume ends 8% smaller than in the measured structure from which it began. The calculation leaves out thermal and zero-point expansion."]}, "run_times": {"this_property": ["r²SCAN+rVV10 relaxation in a fixed cell, 9 runs (54 atoms, 96 k-points): from 40 s (1 step) to 4.0 min (11 steps) on 16 vCPUs, summing to 17 min.", "r²SCAN+rVV10 single point with band energies, 3 runs (54 atoms, 24 k-points, bands at 46 k-points): 27 to 48 s each on 16 vCPUs (Intel Xeon), summing to 1.8 min.", "Together these used 5.1 vCPU-hours."]}}